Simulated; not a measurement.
{"formula": "PtSiSb", "space_group": "Pbca", "property": "point defect", "of": {"defect": "As on Sb's site"}, "method": {"name": "HSE06 supercell at one k-point, with the atoms held where r²SCAN left them after a search in PBEsol, and corrected for its size", "program": "VASP 6.6.1, with our DFT code for the band gap and the permittivities, and pydefect 0.10.1 for the correction", "known_error": "This sort of defect wasn't checked systematically, but donors' levels deeper than 0.1 eV were 0.3 eV from measured ones on average, and anion vacancies' 0.5 eV."}, "notes": ["Charges from +2 to −2 were calculated, in a supercell of 96 atoms whose images lie 12.8 Å apart. There, at one mean-value k-point, away from Γ, VASP relaxed 15 defect structures with PBEsol, and then, with r²SCAN, the best at each charge that the defect held. A relaxation stops, often at its first step in the second functional, once it is predicted to gain under 4 meV more in the first or 8 meV in the second, and that gain is counted. One that runs out of steps may have up to 50 meV left. The size correction (after Kumagai and Oba) uses a static permittivity of 27 to 30 by axis, from our DFT code's perturbation theory with r²SCAN. That functional gives this crystal a direct gap of only 0.39 eV, so the permittivity is a rough one, from a coarse k-mesh that avoids the points of high symmetry.", "An electron that might trap itself beside it wasn't sought. Only the nearest neighbours are listed, so longer bonds may be left out."], "caution": "The crystal's structure or ground state is in some doubt; see the notes after the results.", "values": {"host_band_gap_eV": 0.38, "stable_charges": [0], "transition_levels": []}, "structure": {"cell": {"a": 6.358, "b": 6.375, "c": 11.552}, "sites": [["Pt", "8c", 0.0114, 0.1188, 0.1064], ["Si", "8c", 0.1449, 0.7344, 0.5739], ["Sb", "8c", 0.1161, 0.0066, 0.3271]], "relaxed_in": "r²SCAN", "starting_structure": "a measured one from the Crystallography Open Database"}, "ground_state": {"method": "r²SCAN", "program": "our DFT code", "energy_above_hull_meV_per_atom": 0, "magnetic_order": "none"}, "notes_on_the_results": {"notes": ["VASP then ran HSE06 on one of the defect's structures and on the perfect cell, with the atoms held. Those are the states that were stable in r²SCAN or might become so, and the hybrid hasn't tested any other charge. The valence-band top is the perfect cell's highest level, moved by r²SCAN's step from its k-point to the true top, and the gap of 0.4 eV is HSE06's by our DFT code. These values leave out spin–orbit coupling, which widens the ground state's gap by 0.02 eV.", "The defect is neutral at every Fermi level, with no level found in the gap. No positive state was found to be stable in the gap. No negative state was found to be stable in the gap.", "Counting from the valence-band top, the study from r²SCAN's energies, in the same gap, has no level in the gap.", "At a charge of 0, it has 1 Si at 2.46 Å and 3 Pt at 2.65 Å, where Sb had 1 Si at 2.61 Å and 3 Pt at 2.72 Å.", "The remaining notes are on the crystal's structure and ground state.", "The ground state's band edges weren't searched for again with spin–orbit coupling, so its gap with that may be too wide.", "Without spin–orbit coupling, a narrow gap in r²SCAN of a compound of Sb, Te, Hg or Tl can be too wide as well as too narrow."]}, "run_times": {"this_property": ["Our DFT code, r²SCAN single point (24 atoms, 18 k-points): 10 s on 4 vCPUs (AMD EPYC).", "Our DFT code, HSE06 single point with band energies, 3 runs (24 atoms, 54 k-points): from 5.7 min (bands at 14 k-points) to 9.5 min (bands at 15 k-points) on 32 vCPUs (AMD EPYC), summing to 22 min.", "Our DFT code, r²SCAN single point with band energies (24 atoms, 75 k-points, bands at 4 k-points): 38 s on 4 vCPUs (AMD EPYC).", "Our DFT code, r²SCAN DFPT permittivity and Born charges with their ground state (24 atoms, 18 k-points): 25 min on 4 vCPUs (AMD EPYC).", "Our DFT code, r²SCAN DFPT Γ-point phonons with their ground state (24 atoms, 18 k-points): 31 min on 16 vCPUs (AMD EPYC).", "pydefect, finite-size charge corrections, 12 runs: 2 s each on 4 vCPUs (AMD EPYC), summing to 24 s.", "Its runs, timed or not, include those on the perfect crystal, and the semilocal search for the defect's structures."]}}